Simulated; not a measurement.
{"formula": "Pd4Cu3Te", "space_group": "Fmmm", "property": "plasma frequency and Fermi velocity", "method": {"name": "r²SCAN", "program": "The DFT code and BoltzTraP2 26.3.1", "known_error": "In our tests on 28 metals, its plasma frequencies missed the measured ones by 13% in the median and were mostly too high, most of all in the magnets Fe and FeSn, at 1.7 and 2.6 times the measured."}, "notes": ["BoltzTraP2 interpolated the bands from 760 irreducible k-points. The sums over the Fermi surface are at 300 K, without spin–orbit coupling. The plasma frequency is Drude's, unscreened. All electrons are taken to have one mean free path λ, which isn't calculated. Correlations that make electrons heavier are left out."], "values": {"plasma_frequency_eV": 4.71, "rms_fermi_velocity_1e5_m_per_s": 5.51, "resistivity_times_mean_free_path_1e-16_ohm_m2": 13.0, "lowest_plasma_frequency_eV": 3.71, "highest_plasma_frequency_eV": 5.66, "resistivity_times_mean_free_path_along_best_axis_1e-16_ohm_m2": 9.28, "resistivity_times_mean_free_path_along_worst_axis_1e-16_ohm_m2": 20.8}, "structure": {"cell": {"a": 5.809, "b": 7.119, "c": 11.261}, "sites": [["Pd", "16j", 0.25, 0.25, 0.1277], ["Cu", "4a", 0, 0, 0], ["Cu", "8i", 0, 0, 0.2427], ["Te", "4b", 0, 0, 0.5]], "relaxed_in": "r²SCAN", "starting_structure": "a calculated one from the Alexandria database"}, "ground_state": {"method": "r²SCAN", "program": "dft", "energy_above_hull_meV_per_atom": 62, "magnetic_order": "none"}, "notes_on_the_results": {"notes": ["The plasma frequency is 5.66 eV along b, 4.56 along a and 3.71 along c, with a root mean square of 4.71. On their own k-mesh, these sums have 0.41 states per eV and atom at the Fermi level.", "The resistivity times λ is 9.28 × 10⁻¹⁶ Ω m² along b, 13.3 along a and 20.8 along c, with a harmonic mean of 13.0."]}, "run_times": {"this_property": ["r²SCAN single point with band energies (8 atoms, 384 k-points, bands at 129 k-points): 22 s on 4 vCPUs (AMD EPYC).", "r²SCAN single point with band energies, 4 runs (8 atoms, 384 k-points): from 13 s (bands at 320 k-points) to 23 s (bands at 760 k-points) on 16 vCPUs (AMD EPYC), summing to 64 s.", "BoltzTraP2, band interpolation and Boltzmann transport, 3 runs (8 atoms, 5 bands): from 7 s (129 irreducible k-points) to 9 s (760 irreducible k-points) on 4 vCPUs (AMD EPYC), summing to 25 s.", "Together these used 20 vCPU-minutes."]}}